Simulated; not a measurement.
{"material": "A free film of monoclinic (P2₁/c) HfO2 with (-111) faces, 5 layers of cations thick, at -1.5% biaxial strain, bare", "series": ["A free film of monoclinic (P2₁/c) HfO2 with (-111) faces, 5 layers of cations thick, bare. What changes is the strain.", "A free film of a compound in the phase monoclinic (P2₁/c) with (-111) faces, 5 layers of cations thick, at -1.5% biaxial strain, bare. What changes is the compound.", "A free film of HfO2 with faces that come from the fluorite cube's {111}, 5 layers of cations thick, at -1.5% biaxial strain, bare. What changes is the phase and its face."], "method": "Plane-wave PAW DFT in VASP 6.6.1, with static nuclei and a 600 eV cutoff, on a neutral periodic film of Hf20O40 with 14 Å of vacuum and a dipole correction. It was cut from the crystal's r²SCAN+rVV10 structure (indexed on a cell of 5.087, 5.183 and 5.249 Å at 90.0°, 99.3° and 90.0°), with a face of 6.592 × 7.153 Å at 63.7°. Energies are on a 1×2 k-mesh that is shifted off Γ. Levels are on a 2×2 one with Γ, which can miss a band's edge, and so are HSE06's energies, as differences from r²SCAN+rVV10's. One-shot HSE06 is HSE06's energy and levels on r²SCAN+rVV10's orbitals, without self-consistency. There is no vibrational energy, substrate or electrode. The learned potential PET-MAD, with an electrostatic term of ours, relaxed 250 arrangements of a face on 1 cut between the layers of cations, with the inside held, and then 10 whole films. It also relaxed 4 starts made from the forms that like films take at another thickness or strain, in a smaller cell or in a like compound. With steps from PET-MAD, r²SCAN+rVV10 relaxed 1 structure. No larger cell was searched, and no other phase unless this film or a like one fell into it. Every atom was free, with no symmetry. The other functionals' values are single points on that structure and on its crystal's. By our own marks, a film keeps its phase if at most a twentieth of its middle layers' bonds break, as few are new, and as vectors they lie within 0.42 Å of the crystal's on average. A bond that moves by over 1.2 Å counts as broken.", "known_errors": ["r²SCAN+rVV10's bare surface energies, as means over Wulff shapes, against 17 measured on oxides, nearly all by calorimetry on powders: 28% off on average (our mark is 25%), and 7 are too large in size; the changes between them are 79% off (mark 50%), and 37 of 49 go the right way. This missed our marks. The measurements disagree too: monoclinic ZrO2 has 3.45 J/m² by its heat of solution (Radha et al., 2009), and 1.93 by that of adsorbing water (Drazin and Castro, 2015).", "r²SCAN+rVV10's shifts of the outer atoms, against 18 from diffraction on TiO2, Al2O3, MgO and ZnO: 64% off on average (our mark is 40%), and 12 are too large in size; 16 of 18 have the right sign. This missed our marks.", "The crystals' ionisation energies in HSE06, one-shot or self-consistent, against 9 from photoemission on oxides and GaN: 7% off on average (our mark is 10%), and 3 are too large in size; the changes between them are 71% off (mark 50%), and 24 of 27 go the right way. This missed our marks.", "A search with twice the effort, from another seed, found a lower form, by over 0.02 J/m², in 0 of 40 bare films that keep their phase. The largest gain was 0.00 J/m², or 0% of their mean surface energy.", "The records give the forms so found, but a film with no such start may have missed as much.", "In PBEsol, Quantum ESPRESSO's energies for each area differ from VASP's by 1.1% on average, in 82 of our bare films.", "On average over the 348 of our bare HfO2 films that had both, one-shot HSE06 differs from self-consistent HSE06 by 0.3% in the energy for each area, +0.05 eV (+0.6%) in the ionisation energy and +0.13 eV (+2.5%) in the gap.", "Another code, our DFT code, with its own PAW files, puts the polar, antipolar and tetragonal crystals' r²SCAN+rVV10 energies over the monoclinic's within 2.1 meV per cation of VASP's, and within 3.5%."], "thickness_at_the_crystal's_density_nm": 1.58, "r²SCAN+rVV10_phase": "Of the 50 bonds that its middle has as cut, it has broken 0, and it has made 0 new. As vectors they lie 0.02 Å from the crystal's. The coordination there is 6.8. So it keeps its phase.", "energies": {"about": "The film's energy over that of its crystal under the same strain, for the area of its two faces, so it's their mean.", "surface_energy_J_per_m2": {"r²SCAN+rVV10": 1.454, "r²SCAN": 1.202, "PBEsol": 1.12, "LDA": 1.344, "one-shot HSE06": 1.062, "spread_as_percent_of_the_main_value": 27}, "the_compound's_usual_phase": "monoclinic (P2₁/c)", "the_film's_energy_over_that_phase's_crystal_meV_per_cation": {"r²SCAN+rVV10": 406.5, "r²SCAN": 348.0, "PBEsol": 317.9, "LDA": 354.9, "one-shot HSE06": 308.3}, "its_own_crystal's_part_of_that_meV_per_cation": {"r²SCAN+rVV10": 22.9, "r²SCAN": 30.8, "PBEsol": 22.5, "LDA": 0.3, "one-shot HSE06": 28.1}}, "r²SCAN+rVV10_stress": {"about": "The film's stress beyond its crystal's, as the mean of its two faces. It's positive where a face would shrink, and x is along the cell's first axis.", "surface_stress_N_per_m": {"xx": 3.83, "yy": 2.48, "xy": 0.13}, "the_crystal's_own_GPa": {"xx": -6.72, "yy": -7.86, "xy": -0.92}}, "levels_eV": {"the_top's_vacuum_over_the_bottom's": {"r²SCAN+rVV10": 0.0, "r²SCAN": 0.0, "PBEsol": 0.0, "LDA": 0.0}, "about_the_edges": "Against the vacuum beside each face. The film's own edges are its last filled and first empty levels, wherever in the film they lie. The crystal's edges are those of the bulk, placed by the mean potential at the middle layers' cations, so they leave out surface states and confinement.", "the_film's_own_edges": {"r²SCAN+rVV10": {"top": {"ionisation_energy": 6.93, "electron_affinity": 2.73}, "bottom": {"ionisation_energy": 6.93, "electron_affinity": 2.73}, "gap": 4.2}, "one-shot HSE06": {"top": {"ionisation_energy": 7.69, "electron_affinity": 2.27}, "bottom": {"ionisation_energy": 7.69, "electron_affinity": 2.27}, "gap": 5.42}}, "the_crystal's_edges": {"r²SCAN+rVV10": {"top": {"ionisation_energy": 7.44, "electron_affinity": 2.83}, "bottom": {"ionisation_energy": 7.44, "electron_affinity": 2.83}, "gap": 4.61}, "one-shot HSE06": {"top": {"ionisation_energy": 8.18, "electron_affinity": 2.38}, "bottom": {"ionisation_energy": 8.18, "electron_affinity": 2.38}, "gap": 5.8}}}, "r²SCAN+rVV10_structure": {"about": "Coordinations are Hoppe's effective ones, with their weighted bond lengths. An anion's charge is Bader's, with its hydrogens'. A face's anions are those down to 1.2 Å under its outer layer of cations.", "space_group_within_0.05_A": "P-1", "its_cut_leaves_two_like_faces": true, "the_crystal": {"coordination": 6.8, "bond_A": 2.114, "bader_charge_e": 2.65, "anions": ["4 O on 3 cations at 2.07 Å, -1.30 e", "4 O on 4 cations at 2.17 Å, -1.35 e"]}, "layers_of_cations_from_the_top": {"coordination": [5.9, 6.8, 6.8, 6.8, 5.9], "bond_A": [2.094, 2.114, 2.113, 2.114, 2.094], "bader_charge_e": [2.62, 2.65, 2.65, 2.65, 2.62]}, "spacings_between_them_A": [3.177, 3.168, 3.167, 3.176], "their_changes_from_the_crystal's_percent": [0.5, 0.2, 0.2, 0.5], "each_face's_anions_and_any_foreign_ones_inside": {"top": ["1 O on 2 cations at 1.96 Å, -1.21 e", "4 O on 3 cations at 2.11 Å, -1.32 e", "2 O on 4 cations at 2.17 Å, -1.35 e"], "bottom": ["1 O on 2 cations at 1.96 Å, -1.21 e", "4 O on 3 cations at 2.11 Å, -1.32 e", "2 O on 4 cations at 2.17 Å, -1.35 e"]}, "cell_A": [[6.592, 0.0, 0.0], [3.173, 6.411, 0.0], [0.0, 0.0, 29.2]], "fractional_positions": {"O": "0.7625 0.2366 0.7598; 0.1372 0.3680 0.7457; 0.6693 0.8838 0.7417; 0.3700 0.5532 0.7315; 0.0991 0.9128 0.7166; 0.7808 0.5571 0.6927; 0.3339 0.0847 0.6851; 0.6772 0.2224 0.6734; 0.0845 0.6132 0.6525; 0.4367 0.7299 0.6395; 0.9896 0.2597 0.6311; 0.6781 0.9070 0.6182; 0.3962 0.2822 0.5980; 0.0847 0.9278 0.5861; 0.6393 0.4585 0.5777; 0.9936 0.5849 0.5654; 0.3930 0.9663 0.5432; 0.7429 0.0975 0.5306; 0.2998 0.6256 0.5223; 0.9850 0.2741 0.5101; 0.7055 0.6451 0.4898; 0.3908 0.2936 0.4777; 0.9478 0.8216 0.4693; 0.2976 0.9530 0.4567; 0.6971 0.3340 0.4346; 0.0514 0.4605 0.4223; 0.6061 0.9913 0.4138; 0.2946 0.6369 0.4020; 0.0124 0.0120 0.3817; 0.7011 0.6593 0.3689; 0.2540 0.1891 0.3605; 0.6059 0.3062 0.3474; 0.0140 0.6958 0.3266; 0.3569 0.8340 0.3149; 0.9100 0.3616 0.3072; 0.5920 0.0058 0.2837; 0.3210 0.3652 0.2683; 0.0214 0.0349 0.2583; 0.5535 0.5508 0.2543; 0.9281 0.6822 0.2402", "Hf": "0.5016 0.2256 0.7295; 0.0151 0.6685 0.7199; 0.9650 0.2297 0.7099; 0.4559 0.7777 0.7098; 0.8007 0.5910 0.6202; 0.3182 0.0457 0.6121; 0.7548 0.1467 0.6055; 0.2792 0.5951 0.5959; 0.1058 0.9599 0.5118; 0.6288 0.4062 0.5030; 0.0618 0.5129 0.4970; 0.5850 0.9593 0.4881; 0.4114 0.3239 0.4041; 0.9359 0.7723 0.3944; 0.3725 0.8733 0.3878; 0.8899 0.3281 0.3797; 0.2349 0.1410 0.2902; 0.7257 0.6889 0.2901; 0.6757 0.2502 0.2801; 0.1892 0.6930 0.2705"}}, "run_times": ["a crystal's r²SCAN+rVV10 relaxation in VASP, with steps from PET-MAD (12 atoms): 473 s on 16 vCPUs (AMD EPYC).", "a crystal's r²SCAN+rVV10 relaxation in VASP, with steps from PET-MAD (12 atoms): 1,003 s on 8 vCPUs (AMD EPYC).", "a search of the faces with the learned potential PET-MAD, 2 runs (60 atoms): 181 to 256 s each on 16 vCPUs (Intel Xeon).", "a film's r²SCAN+rVV10 relaxation in VASP, with steps from PET-MAD (60 atoms): 747 s on 16 vCPUs (AMD EPYC).", "relaxations with the learned potential PET-MAD (60 atoms): 37 s on 8 vCPUs (AMD EPYC).", "a film's single points in VASP, in r²SCAN+rVV10, r²SCAN, PBEsol and the LDA, with Bader's charges by critic2 (60 atoms): 628 s on 16 vCPUs (Intel Xeon).", "a film's one-shot HSE06 single point in VASP, after one in r²SCAN+rVV10 (60 atoms): 1,039 s on 16 vCPUs (AMD EPYC).", "a crystal's single points in VASP, in r²SCAN+rVV10, r²SCAN, PBEsol and the LDA, with Bader's charges by critic2, 2 runs (12 atoms): 180 to 213 s each on 8 vCPUs (AMD EPYC).", "a crystal's one-shot HSE06 single point in VASP, after one in r²SCAN+rVV10, 3 runs (12 atoms): 135 to 283 s each on 8 vCPUs (AMD EPYC).", "a crystal's single points in VASP, in r²SCAN+rVV10, r²SCAN, PBEsol and the LDA, with Bader's charges by critic2 (12 atoms): 176 s on 16 vCPUs (AMD EPYC)."]}